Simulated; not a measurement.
{"formula": "CsUSe2", "space_group": "R-3m", "property": "relaxed structure and formation energy", "method": {"name": "r²SCAN+rVV10", "program": "dft", "known_error": "On compounds of Pa to Cm in our tests, with or without rVV10, it missed over 50 measured formation enthalpies by 0.07 to 0.08 eV per atom and 147 volumes by 2.2% on average. Its competing phases and elements may have used any of our builds. Put on one zero, their energies agreed within 0.13 meV per atom in nine of ten, but about one magnetic run in fifty ended in another state."}, "notes": ["A learned potential took the relaxation's first steps, and DFT finished it. No distortion of lower symmetry was looked for, except any that an order of spins or orbitals brings, so the crystal may be unstable against one.", "The values with spin–orbit coupling rest on a further run, with no atom moved and the spins started along c. All the others leave it out. With Pa to Cm we haven't tested the coupling's effect on the formation energy against measurement, and it can differ much between functionals and between programs.", "The hull is built from a list of measured and predicted phases of these elements, in the same method. Most of those were relaxed by a learned potential and then loosely by DFT, which in a few left the potential's cell as it was.", "In our tests the cohesive energies of Th to Cm missed by up to 1 eV per atom.", "The formation energy is relative to bcc Cs, α-U and trigonal Se.", "A partly filled 5f shell has several states in r²SCAN, and a calculation can end in one that is up to 0.1 eV per atom above the lowest, with another gap and another ranking of the magnetic orders.", "The moments on uranium are the spins alone, without the orbital moment, which opposes the spin and is usually as large or larger. The real moments on uranium, and their order, may be quite different, or they may vanish.", "Uranium has no stable isotope, so this crystal is radioactive.", "r²SCAN+rVV10 can give a metal moments that are too large, or that the real one lacks, and can choose the wrong order."], "caution": "Some of these results are doubtful; see the notes after them.", "values": {"formation_energy_eV_per_atom": -1.624, "energy_above_hull_meV_per_atom": 0, "cohesive_energy_eV_per_atom": 4.67, "band_gap_eV": 0.0, "states_at_fermi_level_per_eV_per_atom": 0.1, "unenhanced_sommerfeld_coefficient_mJ_per_K2_per_mol_of_atoms": 0.24, "density_g_per_cm3": 6.53, "volume_Å3_per_atom": 33.62, "magnetic_order": "ferromagnetic", "kind_of_order_is_decided_in_this_method": false, "net_moment_μB_per_formula_unit": 3.0, "formation_energy_with_spin_orbit_eV_per_atom": -1.597, "band_gap_with_spin_orbit_eV": 0.0, "states_at_fermi_level_with_spin_orbit_per_eV_per_atom": 0.25, "dimensions_of_bonding": 3, "is_polar": false, "nearest_neighbours_Å": {"U–Se": 2.96, "Cs–Se": 3.58}, "neighbours": {"Cs": "6 Se at 3.58 Å", "U": "6 Se at 2.96 Å [USe₆ octahedron]", "Se": "3 U at 2.96 Å and 3 Cs at 3.58 Å"}, "lowest_mixture_of_other_formulas": [{"formula": "Cs2U3Se6", "space_group": "C2/m", "share_of_atoms": 0.825, "formation_energy_eV_per_atom": -1.63, "structure_is_from": "Alexandria"}, {"formula": "Cs2Se", "space_group": "Pnma", "share_of_atoms": 0.15, "formation_energy_eV_per_atom": -1.319, "structure_is_from": "the Materials Project"}, {"formula": "U", "share_of_atoms": 0.025}], "energy_above_that_mixture_meV_per_atom": -81}, "structure": {"cell": {"a": 4.297, "c": 25.226}, "sites": [["Cs", "3a", 0, 0, 0], ["U", "3b", 0, 0, 0.5], ["Se", "6c", 0, 0, 0.2309]], "relaxed_in": "r²SCAN+rVV10", "before_relaxation": {"source": "a calculated one from the Alexandria database", "space_group": "R-3m", "cell": {"a": 4.256, "c": 25.405}, "sites": [["Cs", "3a", 0, 0, 0], ["U", "3b", 0, 0, 0.5], ["Se", "6c", 0, 0, 0.2294]]}}, "notes_on_the_results": {"notes": ["The states at the Fermi level are averaged over about 0.1 eV. Its bands overlap so little that this average may be what gives it most of them, so they and the Sommerfeld coefficient are only rough.", "Through its 6 Se, U shares edges with 6 U. That count leaves out Cs.", "Another structure of this formula, one from Alexandria in space group P6_3/mmc, lies 1 meV per atom below the crystal, which counts as a tie, and its volume is about 2% larger.", "The magnetic order is undecided, since the lowest states are too close to rank with confidence.", "It has no gap, as the valence and conduction bands overlap, by at least 0.03 eV. r²SCAN puts the filled 5f levels of uranium too high and the empty ones too low, which can close a gap, and then makes its magnetic order unreliable.", "With spin–orbit coupling it has no gap, as the valence and conduction bands, of both spins together, overlap by at least 0.47 eV. Without it there is none, as they overlap by at least 0.03 eV. The two overlaps come from different k-points, so a change in them needn't all be the coupling's.", "Its bands, in r²SCAN+rVV10, touch or overlap only slightly, and that functional can close a real gap."]}, "run_times": {"relaxation_and_ground_state": ["The learned potential PET-OMat, first guess at the structure, which DFT may not use (4 atoms): 9 s on 4 vCPUs (AMD EPYC).", "r²SCAN+rVV10 single point, 3 runs (spin-polarised): from 60 s (4 atoms, 100 k-points) to 78 s (4 atoms, 256 k-points, light settings) on 4 vCPUs (Intel Xeon), summing to 3.4 min.", "r²SCAN+rVV10 single point, 5 runs (spin-polarised): from 29 s (8 atoms, 128 k-points, light settings) to 1.9 min (16 atoms, 64 k-points, light settings) on 16 vCPUs, summing to 5.5 min.", "r²SCAN+rVV10 relaxation (4 atoms, 196 k-points, spin-polarised, 6 steps): 3.6 min on 4 vCPUs (Intel Xeon).", "r²SCAN+rVV10 relaxation, 3 runs (4 atoms, spin-polarised): from 39 s (338 k-points, 2 steps) to 2.8 min (2,048 k-points, 5 steps) on 16 vCPUs (Intel Xeon), summing to 5.2 min.", "r²SCAN+rVV10 single point (4 atoms, 256 k-points, light settings): 9 s on 4 vCPUs (Intel Xeon).", "r²SCAN+rVV10 single point with band energies, 5 runs (4 atoms, 2,048 k-points, spin-polarised): from 49 s (bands at 9 k-points) to 1.9 min (bands at 542 k-points) on 16 vCPUs (Intel Xeon), summing to 7.0 min.", "r²SCAN+rVV10 single point with density of states (4 atoms, 1,323 k-points, spin-polarised): 75 s on 16 vCPUs (Intel Xeon).", "r²SCAN+rVV10+SOC single point with density of states (4 atoms, 1,323 k-points): 3.5 min on 16 vCPUs (Intel Xeon).", "r²SCAN+rVV10+SOC single point with band energies (4 atoms, 1,323 k-points, bands at 17 k-points): 3.9 min on 16 vCPUs (Intel Xeon).", "Together these used 7.5 vCPU-hours."]}}